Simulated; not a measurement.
{"formula": "TmAl3(BO3)4", "space_group": "R32", "property": "orbital make-up of the electronic states", "method": {"name": "r²SCAN, with Löwdin's projections of the states", "program": "our DFT code", "known_error": "In our tests on 61 crystals, our DFT code and VASP agreed within 0.05 eV on a centre and 1 point on a share nine times in ten, but another choice of orbitals often changes a share by 10 to 60% of itself, and typically moves a centre by 0.1 eV, or by 0.3 for an early metal's d and 0.7 for a metal's p."}, "notes": ["Our DFT code projects the states on free atoms' orbitals, made orthogonal by Löwdin's method, and our own script averages over energy, so counts and shares are approximate.", "A shell's centre is the mean energy of the middle 80% of its filled states, over all its element's atoms, and its marks are the means around their 10% and 90% points. Its count includes its share of the bonds, so a formally empty shell has one too.", "What a shell has below the lowest energy that is counted, as in the 2s bands of N, O and F, is left out, so its count can be short.", "Energies are from the valence-band top, and states are counted down to −12 eV. A shell may have gaps between its marks, so its centre is a mean and needn't be a level. Weight in a distant band can pull a mark far out, and the centre too.", "The shares of the highest filled and the lowest empty state are means over any states that are degenerate with them. Those within 0.3 eV can differ, since a flatter band nearby can outweigh that state.", "The rest of the states lies in shells that aren't named, such as most elements' outer s, or in no orbital, as between the atoms. Most metals' empty p shells aren't projected on, so their neighbours' counts and shares take in part of that weight.", "The d shell of Tm is wide enough to take in part of the neighbours' states, so its weight in the filled states can be too high.", "The remaining notes are on the crystal's structure and ground state.", "Tm is calculated as trivalent, with its 4f electrons held in the core, so their moment and levels are left out. Its PAW file is pslibrary's, regenerated with an added f projector that was set by agreement with VASP.", "Tm's empty 4f level may really lie below the conduction band, and narrow the gap.", "The gap in r²SCAN is usually too narrow, unless a real 4f level lies inside it."], "values": {"filled_shells": {"Tm 5d": {"electrons_per_atom": 1.1, "centre_eV": -3.18, "lower_mark_eV": -6.1, "upper_mark_eV": -1.2}, "Al 3p": {"electrons_per_atom": 0.7, "centre_eV": -4.45, "lower_mark_eV": -7.0, "upper_mark_eV": -1.8}, "B 2p": {"electrons_per_atom": 1.0, "centre_eV": -4.72, "lower_mark_eV": -6.5, "upper_mark_eV": -2.4}, "O 2p": {"electrons_per_atom": 5.0, "centre_eV": -2.96, "lower_mark_eV": -6.5, "upper_mark_eV": -0.6}}, "shares_within_0.3_eV_of_the_valence_band_top_percent": {"O 2p": 96, "B 2p": 1, "Tm 5d": 1, "the rest": 1}, "shares_within_0.3_eV_of_the_conduction_band_bottom_percent": {"Tm 5d": 69, "B 2p": 17, "O 2p": 8, "Al 3p": 1, "the rest": 5}, "shares_of_the_highest_filled_state_percent": {"O 2p": 96, "B 2p": 1, "Tm 5d": 1, "the rest": 1}, "shares_of_the_lowest_empty_state_percent": {"Tm 5d": 58, "B 2p": 25, "O 2p": 9, "Al 3p": 2, "the rest": 7}}, "structure": {"cell": {"a": 9.261, "c": 7.19}, "sites": [["Tm", "3a", 0, 0, 0], ["Al", "9d", 0.4445, 0, 0], ["B", "3b", 0, 0, 0.5], ["B", "9e", 0.5562, 0, 0.5], ["O", "9e", 0.1488, 0, 0.5], ["O", "9e", 0.408, 0, 0.5], ["O", "18f", 0.0327, 0.8173, 0.186]], "relaxed_in": "r²SCAN", "starting_structure": "a measured one from the Crystallography Open Database"}, "ground_state": {"method": "r²SCAN", "program": "our DFT code", "energy_above_hull_meV_per_atom": 0, "magnetic_order_without_4f_moments": "none"}, "run_times": {"this_property": ["Our DFT code, r²SCAN single point with density of states (20 atoms, 5×5×5 k-mesh, 11×11×11 k-mesh for the density of states): 20 s on 16 vCPUs (AMD EPYC)."]}}